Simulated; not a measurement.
{"formula": "CuInZrTe3", "space_group": "Cmcm", "property": "electronic permittivity and Born charges", "method": {"name": "HSE06 perturbation theory, with the ions held, on the structure from r²SCAN+rVV10", "program": "dft", "known_error": "In our tests of HSE06 on 19 crystals without moments, the electronic permittivity was typically 2% from the measured one, and at worst 35% too low."}, "notes": ["HSE06, or a U, can also open a gap in a crystal that is really a metal, and an insulator's response then doesn't apply to it.", "The structure's stability wasn't tested in HSE06.", "The remaining notes are on the crystal's structure and ground state.", "r²SCAN+rVV10 puts Cu's and Ag's filled d levels too high, so such a compound's gap is typically 0.6 to 1.1 eV too narrow, and can close."], "caution": "Some of these results are doubtful; see the notes after them.", "values": {"electronic_permittivity": null, "refractive_index": null, "principal_refractive_indices": null, "birefringence": null, "reflectance_below_the_gap": null, "electronic_polarisability_Å3_per_formula_unit": null, "electronic_permittivity_tensor": null, "born_charges_e": null}, "structure": {"cell": {"a": 4.049, "b": 14.91, "c": 10.705}, "sites": [["Cu", "4c", 0, 0.4676, 0.25], ["In", "4c", 0, 0.7549, 0.25], ["Zr", "4a", 0, 0, 0], ["Te", "4c", 0, 0.077, 0.25], ["Te", "8f", 0, 0.3638, 0.0563]], "relaxed_in": "r²SCAN+rVV10", "starting_structure": "a calculated one from the Open Quantum Materials Database"}, "ground_state": {"method": "r²SCAN+rVV10", "program": "dft", "energy_above_hull_meV_per_atom": 50, "magnetic_order": "none"}, "notes_on_the_results": {"notes": ["The numbers that follow are only as calculated, and are too unsure to count as results. The response to a field didn't converge with the k-points of our usual mesh, and no finer one was run. In HSE06 the least direct gap is under our limit of 0.3 eV, below which the response to a field may not be converged.", "Electronic permittivity ε∞, with the ions held: 16.92 along a, 15.08 along b and 21.42 along c, with a mean of 17.81. Well below the gap and above the vibrations, the mean gives a refractive index of 4.220, and the birefringence is 0.745.", "Born charges in e, as means over directions: Cu +0.09 (principal values −0.49, +0.34 and +0.43), In +2.73 (principal values +1.77, +2.74 and +3.68), Zr +7.77 (principal values +4.33, +8.84 and +10.15), Te1 −3.35 (principal values −6.50, −2.31 and −1.24), Te2 −3.62 (principal values −5.39, −4.02 and −1.46).", "The crystal has no gap in r²SCAN+rVV10, and a separate run found one of 0.11 eV in HSE06. Band gap in HSE06, with spin–orbit coupling: none, or under 0.05 eV, against 0.11 eV without it.", "Where the gap without exact exchange is narrow or closed, as it is here, HSE06's electronic permittivity can be far off.", "The remaining notes are on the crystal's structure and ground state.", "Spin–orbit coupling takes the ground state's density of states at the Fermi level from 0.04 to 0.07 per eV per atom."]}, "run_times": {"this_property": ["HSE06 single point (12 atoms, 24 k-points): 22 s on 16 vCPUs (Intel Xeon).", "HSE06 DFPT permittivity and Born charges with their ground state (12 atoms, 24 k-points): 20 min on 32 vCPUs (Intel Xeon).", "Together these used 11 vCPU-hours."]}}